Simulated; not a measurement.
{"formula": "V2Te2O9", "space_group": "P2_1/c", "property": "elastic stiffness", "method": {"name": "r²SCAN, from the stresses under strains of about 1% with the atoms relaxed, at 0 K", "program": "dft", "known_error": "In our tests of r²SCAN on semiconductors and insulators without moments, the bulk modulus was typically 6% from the measured one (167 crystals), and the shear modulus 4%, mostly too high (57)."}, "notes": ["The constants are the independent ones, in Voigt's notation, with x along a and y in the plane of a and b.", "The first three moduli are a polycrystal's, as Hill's means of Reuss's and Voigt's bounds, and they give the sound speeds and the Debye temperature. The hydrostatic bulk modulus is a single crystal's, in the limit of zero pressure. The minimum conductivity is Cahill's estimate of what vibrations alone would carry in the same solid fully disordered, at high temperature, and isn't the crystal's.", "An elastically stable crystal can still have unstable vibrations.", "The values leave out spin–orbit coupling.", "The remaining notes are on the crystal's structure and ground state.", "In our tests on thirteen oxides of pentavalent V, the gap in r²SCAN was from 13% narrower than the measured one to 30% wider, and more often wider."], "structure": {"cell": {"a": 7.23, "b": 9.583, "c": 10.112, "beta": 93.96}, "sites": [["V", "4e", -0.0012, 0.249, 0.0397], ["V", "4e", 0.2915, 0.537, 0.2645], ["Te", "4e", 0.1377, 0.0205, 0.2881], ["Te", "4e", 0.4565, 0.2207, 0.5623], ["O", "4e", 0.0727, 0.6378, 0.57], ["O", "4e", 0.0611, 0.6394, 0.3058], ["O", "4e", 0.0951, 0.0601, 0.6739], ["O", "4e", 0.1695, 0.1512, 0.4292], ["O", "4e", 0.1906, 0.6417, 0.9498], ["O", "4e", 0.2435, 0.1963, 0.125], ["O", "4e", 0.3472, 0.0422, 0.8983], ["O", "4e", 0.4081, 0.7024, 0.2802], ["O", "4e", 0.4452, 0.0418, 0.6433]], "relaxed_in": "r²SCAN", "starting_structure": "a measured one from the Crystallography Open Database"}, "values": {"bulk_modulus_GPa": 34.2, "shear_modulus_GPa": 28.7, "young_modulus_GPa": 67.3, "poisson_ratio": 0.17, "elastically_stable": true, "elastic_constants_GPa": {"C11": 97.9, "C12": 12.7, "C13": 13.9, "C22": 55.0, "C23": 23.3, "C33": 59.6, "C44": 51.4, "C55": 22.3, "C66": 32.5, "C15": 16.6, "C25": -3.7, "C35": -5.2, "C46": -1.2}, "density_g_per_cm3": 4.76, "hydrostatic_bulk_modulus_GPa": 33.7, "bulk_modulus_bounds_GPa": [33.7, 34.7], "shear_modulus_bounds_GPa": [25.4, 32.1], "universal_anisotropy_index": 1.4, "bulk_over_shear_modulus": 1.19, "young_moduli_along_x_y_z_GPa": [78.5, 44.8, 47.5], "linear_compressibilities_along_x_y_z_per_TPa": [7.38, 12.1, 10.2], "longitudinal_sound_speed_km_per_s": 3.9, "transverse_sound_speed_km_per_s": 2.46, "mean_sound_speed_km_per_s": 2.7, "debye_temperature_K": 338, "minimum_lattice_thermal_conductivity_W_per_m_K": 0.87}, "ground_state": {"method": "r²SCAN", "program": "dft", "energy_above_hull_meV_per_atom": 0, "magnetic_order": "none"}, "run_times": {"this_property": ["r²SCAN relaxation in a fixed cell for the elastic constants, 9 runs (52 atoms, 36 k-points): from 39 s (5 steps) to 1.9 min (8 steps) on 16 vCPUs (AMD EPYC), summing to 10 min."]}}